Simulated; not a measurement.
{"formula": "Sc5Ru4Sn", "space_group": "P4/mmm", "property": "plasma frequency and Fermi velocity", "method": {"name": "r²SCAN", "program": "The DFT code and BoltzTraP2 26.3.1", "known_error": "In our tests on 28 metals, its plasma frequencies missed the measured ones by 13% in the median and were mostly too high, most of all in the magnets Fe and FeSn, at 1.7 and 2.6 times the measured."}, "notes": ["BoltzTraP2 interpolated the bands from 1965 irreducible k-points. The sums over the Fermi surface are at 300 K, without spin–orbit coupling. The plasma frequency is Drude's, unscreened. All electrons are taken to have one mean free path λ, which isn't calculated. Correlations that make electrons heavier are left out."], "structure": {"cell": {"a": 3.252, "c": 16.542}, "sites": [["Sc", "1a", 0, 0, 0], ["Sc", "2g", 0, 0, 0.1891], ["Sc", "2g", 0, 0, 0.3748], ["Ru", "2h", 0.5, 0.5, 0.0967], ["Ru", "2h", 0.5, 0.5, 0.2902], ["Sn", "1d", 0.5, 0.5, 0.5]], "relaxed_in": "r²SCAN", "starting_structure": "a calculated one from the Open Quantum Materials Database"}, "values": {"plasma_frequency_eV": 5.03, "rms_fermi_velocity_1e5_m_per_s": 6.06, "resistivity_times_mean_free_path_1e-16_ohm_m2": 12.5, "lowest_plasma_frequency_eV": 2.75, "highest_plasma_frequency_eV": 5.85, "resistivity_times_mean_free_path_along_best_axis_1e-16_ohm_m2": 9.54, "resistivity_times_mean_free_path_along_worst_axis_1e-16_ohm_m2": 33.9}, "ground_state": {"method": "r²SCAN", "program": "dft", "energy_above_hull_meV_per_atom": 16, "magnetic_order": "none"}, "notes_on_the_results": {"notes": ["The plasma frequency is 5.85 eV in the ab plane and 2.75 along c, with a root mean square of 5.03. On their own k-mesh, these sums have 0.46 states per eV and atom at the Fermi level.", "The resistivity times λ is 9.54 × 10⁻¹⁶ Ω m² in the ab plane and 33.9 along c, with a harmonic mean of 12.5."]}, "run_times": {"this_property": ["r²SCAN single point with band energies (10 atoms, 288 k-points, bands at 56 k-points): 17 s on 4 vCPUs (AMD EPYC).", "r²SCAN single point with band energies, 9 runs (10 atoms, 288 k-points): from 10 s (bands at 128 k-points) to 26 s (bands at 982 k-points) on 16 vCPUs (AMD EPYC), summing to 2.8 min.", "BoltzTraP2, band interpolation and Boltzmann transport, 5 runs (10 atoms, 9 bands): from 6 s (128 irreducible k-points) to 44 s (1,965 irreducible k-points) on 4 vCPUs (AMD EPYC), summing to 78 s.", "Together these used 51 vCPU-minutes."]}}